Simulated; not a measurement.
{"formula": "RaCoPoO6", "space_group": "C2", "property": "effective masses", "method": {"name": "r²SCAN+U without spin–orbit coupling or phonons, as the bare bands' conductivity masses, averaged over each edge's carriers at 300 K", "program": "The DFT code and BoltzTraP2 26.3.1"}, "notes": ["A carrier's mass is the harmonic mean over directions.", "The distance to the next band is the least at one k-point, among the states within 0.1 eV of the edge.", "Spin–orbit coupling on its heavy atoms can change the masses markedly.", "The moments are held in their order, which a real crystal may have lost at 300 K. Another order, even of nearly the same energy, can halve or double a heavy mass.", "These masses can depend strongly on the U, and with the same U two codes differed by a quarter in one of our tests. Real carriers in such a crystal may hop as small polarons, which are left out.", "The remaining notes are on the crystal's structure and ground state.", "The crystal's structure is within 0.1 Å of space group P312.", "Nearly all the compounds of Po and Ra from which the hull is built are copies of like elements' compounds, so a missing competing phase is likelier than usual.", "In our tests on oxides, the gap in r²SCAN with a U missed measured ones by 0.5 eV on average, and was about as often too wide as too narrow.", "r²SCAN+U can choose the wrong magnetic order, or give one to a crystal that really has none.", "With a U, an order of the d orbitals can distort a crystal far more than it really does."], "caution": "Some of these results are doubtful; see the notes after them.", "structure": {"cell": {"a": 5.249, "b": 9.014, "c": 6, "beta": 90.56}, "sites": [["Ra", "2a", 0, 0, 0], ["Co", "2b", 0, 0.6705, 0.5], ["Po", "2b", 0, 0.3328, 0.5], ["O", "4c", 0.1105, 0.5115, 0.687], ["O", "4c", 0.1744, 0.7982, 0.686], ["O", "4c", 0.21, 0.187, 0.6871]], "relaxed_in": "r²SCAN+U (U = 2.3 eV on Co)", "starting_structure": "a guess, made by putting other elements into another crystal's structure, with its cell estimated from like compounds, by learned potentials and a fit to DFT's volumes"}, "values": {"electron_mass_mₑ": 11, "electron_masses_by_direction_mₑ": {"at 10° from the normal to the bc plane": 5.4, "along b": 20, "at 10° from c": 22}, "electron_density_of_states_mass_mₑ": 7.1, "effective_density_of_conduction_states_at_300_K_per_cm3": 4.8e+20, "distance_to_the_next_conduction_band_of_its_spin_eV": 0.14, "hole_mass_mₑ": 8.3, "hole_masses_by_direction_mₑ": {"at 13° from [10−1]": 4.8, "along b": 8.2, "at 21° from [101]": 30}, "hole_density_of_states_mass_mₑ": 7.8, "effective_density_of_valence_states_at_300_K_per_cm3": 5.5e+20, "distance_to_the_next_valence_band_of_its_spin_eV": 0.06}, "ground_state": {"method": "r²SCAN+U", "program": "dft", "energy_above_hull_meV_per_atom": 30, "magnetic_order": "antiferromagnetic"}, "notes_on_the_results": {"notes": ["The gap of these bands, 1.82 eV, is well under HSE06's, 3.05, but HSE06 can overstate the gaps of such compounds, so either may be the nearer.", "The magnetic cell is twice as large as the crystal's primitive cell. That folds the bands, so the next band can be the same one, brought from another wavevector.", "The remaining notes are on the crystal's structure and ground state.", "The crystal's relaxation began in space group P312 with 9 atoms in the primitive cell, and didn't keep that symmetry."], "on_the_method": {"known_error": "We have no test on magnets or on bands as narrow as its electrons' and holes', whose masses depend strongly on the functional and the U, and whose real carriers often hop as small polarons."}}, "run_times": {"this_property": ["r²SCAN+U single point with band energies, 4 runs (18 atoms, 144 k-points, spin-polarised): from 3.3 min (bands at 57 k-points) to 5.8 min (bands at 320 k-points) on 16 vCPUs (Intel Xeon), summing to 17 min.", "BoltzTraP2, band interpolation and Boltzmann transport (18 atoms, 18 bands, 229 irreducible k-points): 7 s on 4 vCPUs (AMD EPYC).", "Together these used 4.6 vCPU-hours."]}}